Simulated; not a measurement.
{"formula": "C8H13CdCl2N5O4", "space_group": "P-1", "property": "point defect", "of": {"defect": "F on O's site", "site": ["O", "2i", 0.2163, 0.9242, 0.4087]}, "method": {"name": "HSE06 supercell at one k-point, with the atoms held where r²SCAN+rVV10 left them after a search in PBEsol, and corrected for its size", "program": "VASP 6.6.1, with our DFT code for the band gap and the permittivities, and pydefect 0.10.1 for the correction"}, "notes": ["Charges from +1 to −1 were calculated, in a supercell of 132 atoms whose images lie 9.6 Å apart. There, at one mean-value k-point, away from Γ, VASP relaxed 14 defect structures with PBEsol, and then, with r²SCAN+rVV10, the best at each charge that the defect held. A relaxation stops, often at its first step in the second functional, once it is predicted to gain under 4 meV more in the first or 8 meV in the second, and that gain is counted. One that runs out of steps may have up to 50 meV left. The size correction (after Kumagai and Oba) uses a static permittivity of 3.9 to 5.0 by axis. Of three sites it is on the one that is lowest at a charge of +1, by 1.00 and 1.73 eV in PBEsol. Its other charges were started only there, and on another site its levels may differ. Of the four sites that O has, only three were calculated.", "Only the nearest neighbours are listed, so longer bonds may be left out.", "The remaining notes are on the crystal's structure and ground state.", "The gap in r²SCAN+rVV10 is typically 20 to 30% too narrow, by our tests."], "caution": "Some of these results are doubtful; see the notes after them.", "structure": {"cell": {"a": 7.259, "b": 7.752, "c": 12.328, "alpha": 85.18, "beta": 75.62, "gamma": 79.28}, "sites": [["Cd", "2i", 0.2238, 0.4909, 0.0576], ["C", "2i", 0.0335, 0.2093, 0.7803], ["C", "2i", 0.0781, 0.6003, 0.6139], ["C", "2i", 0.0795, 0.4342, 0.6707], ["C", "2i", 0.2013, 0.2907, 0.6156], ["C", "2i", 0.2748, 0.9697, 0.6735], ["C", "2i", 0.3164, 0.4438, 0.4617], ["C", "2i", 0.3818, 0.0933, 0.1494], ["C", "2i", 0.4223, 0.9597, 0.8266], ["O", "2i", 0.0215, 0.2554, 0.3536], ["O", "2i", 0.2163, 0.9242, 0.4087], ["O", "2i", 0.3087, 0.2703, 0.1816], ["O", "2i", 0.4489, 0.95, 0.7072], ["N", "2i", 0.024, 0.6204, 0.226], ["N", "2i", 0.1689, 0.1478, 0.687], ["N", "2i", 0.2031, 0.5934, 0.5087], ["N", "2i", 0.3218, 0.2873, 0.5143], ["N", "2i", 0.4287, 0.4596, 0.3578], ["H", "2i", 0.0154, 0.877, 0.1491], ["H", "2i", 0.1214, 0.0306, 0.4074], ["H", "2i", 0.1812, 0.8823, 0.7234], ["H", "2i", 0.2077, 0.7138, 0.4654], ["H", "2i", 0.1946, 0.2693, 0.2458], ["H", "2i", 0.2836, 0.0068, 0.1957], ["H", "2i", 0.3109, 0.9409, 0.585], ["H", "2i", 0.3397, 0.9633, 0.3774], ["H", "2i", 0.3271, 0.8681, 0.8693], ["H", "2i", 0.3589, 0.0932, 0.8532], ["H", "2i", 0.3927, 0.0845, 0.0601], ["H", "2i", 0.4029, 0.5684, 0.3087], ["H", "2i", 0.4716, 0.3467, 0.3156], ["Cl", "2i", 0.0318, 0.7177, 0.9451], ["Cl", "2i", 0.4901, 0.6517, 0.0994]], "relaxed_in": "r²SCAN+rVV10", "starting_structure": "a measured one from the Crystallography Open Database"}, "values": {"host_band_gap_eV": 4.45, "stable_charges": null, "transition_levels": [{"charges": "+1/-1", "above_valence_band_eV": null, "below_conduction_band_eV": null}]}, "ground_state": {"method": "r²SCAN+rVV10", "program": "our DFT code", "energy_above_hull_meV_per_atom": 163, "magnetic_order": "none"}, "notes_on_the_results": {"notes": ["VASP then ran HSE06 on two of the defect's structures and on the perfect cell, with the atoms held. Those are the states that were stable in r²SCAN or might become so, and the hybrid hasn't tested any other charge. The valence-band top is the perfect cell's highest level, moved by r²SCAN's step from its k-point to the true top, and the gap of 4.5 eV is HSE06's by our DFT code.", "As the Fermi level rises through the gap, the defect's charge seems to go from +1 to −1. (+1/−1) isn't settled: at a charge of 0, its electron might trap itself in so polar a crystal, and no distortion that would trap it was calculated. Whatever that state's energy, the charges +1 and −1 cross 2.34 eV above the valence-band top and 2.11 eV below the conduction-band bottom, so the donor level is at least that deep. The charge of −1 may not be stable at all, since the state at a charge of 0 may lie lower.", "Counting from the valence-band top, the study from r²SCAN+rVV10's energies, in the same gap, has (+1/−1) unsettled at 2.17 eV.", "At a charge of +1, it has 1 H at 1.07 Å, where O had 2 H at 0.97 Å (of which 1 H is now 1.61 Å away), and lies 0.3 Å off the site, and one H atom has moved 0.8 Å away from the defect's site. At a charge of −1, it has 1 H at 1.17 Å, where O had 2 H at 0.97 Å (of which 2 H are now 2.03 to 2.77 Å away), and lies 1.3 Å off the site, and one H atom has moved 1.5 Å off its site.", "At a charge of +1, HSE06 leaves a force of 1.1 eV/Å, net of any in the perfect cell, on an atom, so that state might gain up to some tenths of an eV by relaxing.", "HSE06 often makes so wide a gap too narrow, by a few tenths of an eV or, in the widest, by over 2 eV, so levels may lie further from one edge or both than is given, and one just inside the true gap may be missed."], "on_the_method": {"known_error": "Twenty donors' levels were 0.13 eV from measured ones on average, but the eight deeper than 0.1 eV were 0.3 off and the worst 1.2."}}, "run_times": {"this_property": ["Our DFT code, r²SCAN single point, 2 runs (66 atoms): 11 s (18 k-points) and 28 s (75 k-points) on 16 vCPUs (AMD EPYC).", "Our DFT code, r²SCAN single point with band energies, 3 runs (66 atoms): from 13 s (18 k-points, bands at 15 k-points) to 38 s (18 k-points, bands at 94 k-points) on 16 vCPUs, summing to 84 s.", "Our DFT code, HSE06 single point (66 atoms, 12 k-points): 2.3 min on 32 vCPUs (Intel Xeon).", "Our DFT code, r²SCAN DFPT Γ-point phonons, permittivity and Born charges with their ground state (66 atoms, 18 k-points, further k-points of its own for the field's response): 6.0 min on 16 vCPUs (Intel Xeon).", "pydefect, finite-size charge corrections, 35 runs: 2 to 11 s each on 4 vCPUs, summing to 2.4 min.", "Its runs, timed or not, include those on the perfect crystal, and the semilocal search for the defect's structures."]}}